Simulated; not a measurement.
{"formula": "LaMgRh", "space_group": "Pnma", "property": "plasma frequency and Fermi velocity", "method": {"name": "r²SCAN", "program": "The DFT code and BoltzTraP2 26.3.1", "known_error": "In our tests on 28 metals, its plasma frequencies missed the measured ones by 13% in the median and were mostly too high, most of all in the magnets Fe and FeSn, at 1.7 and 2.6 times the measured."}, "notes": ["BoltzTraP2 interpolated the bands from 510 irreducible k-points. The sums over the Fermi surface are at 300 K, without spin–orbit coupling. The plasma frequency is Drude's, unscreened. All electrons are taken to have one mean free path λ, which isn't calculated. Correlations that make electrons heavier are left out."], "values": {"plasma_frequency_eV": 2.48, "rms_fermi_velocity_1e5_m_per_s": 3.17, "resistivity_times_mean_free_path_1e-16_ohm_m2": 27.9, "lowest_plasma_frequency_eV": 1.92, "highest_plasma_frequency_eV": 2.95, "resistivity_times_mean_free_path_along_best_axis_1e-16_ohm_m2": 19.4, "resistivity_times_mean_free_path_along_worst_axis_1e-16_ohm_m2": 43.1}, "structure": {"cell": {"a": 7.669, "b": 4.172, "c": 16.936}, "sites": [["La", "4c", 0.0485, 0.25, 0.2196], ["La", "4c", 0.167, 0.25, 0.4387], ["Mg", "4c", 0.1335, 0.25, 0.6479], ["Mg", "4c", 0.4946, 0.25, 0.5633], ["Rh", "4c", 0.2439, 0.25, 0.0616], ["Rh", "4c", 0.2552, 0.25, 0.8138]], "relaxed_in": "r²SCAN", "starting_structure": "a measured one from the Crystallography Open Database"}, "ground_state": {"method": "r²SCAN", "program": "dft", "energy_above_hull_meV_per_atom": 0, "magnetic_order": "none"}, "notes_on_the_results": {"notes": ["The plasma frequency is 2.95 eV along b, 2.47 along a and 1.92 along c, with a root mean square of 2.48. On their own k-mesh, these sums have 0.53 states per eV and atom at the Fermi level.", "The resistivity times λ is 19.4 × 10⁻¹⁶ Ω m² along b, 30.6 along a and 43.1 along c, with a harmonic mean of 27.9."]}, "run_times": {"this_property": ["r²SCAN single point with band energies, 7 runs (24 atoms, 100 k-points): from 28 s (bands at 38 k-points) to 1.7 min (bands at 510 k-points) on 16 vCPUs (AMD EPYC), summing to 8.2 min.", "BoltzTraP2, band interpolation and Boltzmann transport, 4 runs (24 atoms, 13 bands): from 4 s (38 irreducible k-points) to 6 s (510 irreducible k-points) on 4 vCPUs (AMD EPYC), summing to 18 s.", "Together these used 2.2 vCPU-hours."]}}